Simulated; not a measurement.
{"formula": "Ti6C5O", "space_group": "C2/m", "property": "relaxed structure and formation energy", "method": {"name": "r²SCAN", "program": "dft", "known_error": "On alloys and other crystals with few anions or none in our tests, it missed measured formation enthalpies by 0.05 eV per atom and volumes by 1.5% on average. Its competing phases and elements may have used any of our builds. Put on one zero, their energies agreed within 0.13 meV per atom in nine of ten, but about one magnetic run in fifty ended in another state."}, "notes": ["A learned potential took the relaxation's first steps, and DFT finished it. No distortion of lower symmetry was looked for, except any that an order of spins or orbitals brings, so the crystal may be unstable against one.", "The hull is built from a list of measured and predicted phases of these elements, in the same method. Most of those were relaxed by a learned potential and then loosely by DFT, which in a few left the potential's cell as it was.", "In our tests the cohesive energies of 22 transition metals missed by 0.4 eV per atom on average, and a compound carries its elements' errors in proportion.", "The states at the Fermi level are averaged over about 0.1 eV.", "A label such as Ti1 counts that element's sites, in the structure's order.", "The formation energy is relative to ω-Ti (lower in r²SCAN than its usual form), graphite and O₂ molecules.", "Our list of phases has no other structure of this formula, so none was compared."], "structure": {"cell": {"a": 5.292, "b": 9.158, "c": 5.288, "beta": 109.58}, "sites": [["Ti", "4i", 0.2442, 0, 0.7571], ["Ti", "8j", 0.2453, 0.1707, 0.2476], ["C", "2a", 0, 0, 0], ["C", "4g", 0, 0.3331, 0], ["C", "4h", 0, 0.1672, 0.5], ["O", "2d", 0, 0.5, 0.5]], "relaxed_in": "r²SCAN", "before_relaxation": {"source": "a guess, made by putting other elements into another crystal's structure, and relaxing or resizing it with learned potentials", "space_group": "C2/m", "cell": {"a": 5.306, "b": 9.186, "c": 5.299, "beta": 109.57}, "sites": [["Ti", "4i", 0.2424, 0, 0.7583], ["Ti", "8j", 0.2445, 0.1717, 0.2479], ["C", "2a", 0, 0, 0], ["C", "4g", 0, 0.3336, 0], ["C", "4h", 0, 0.1667, 0.5], ["O", "2d", 0, 0.5, 0.5]]}}, "values": {"formation_energy_eV_per_atom": -1.343, "energy_above_hull_meV_per_atom": 0, "cohesive_energy_eV_per_atom": 7.09, "band_gap_eV": 0.0, "states_at_fermi_level_per_eV_per_atom": 0.26, "unenhanced_sommerfeld_coefficient_mJ_per_K2_per_mol_of_atoms": 0.61, "density_g_per_cm3": 5.0, "volume_Å3_per_atom": 10.06, "magnetic_order": "none", "dimensions_of_bonding": 3, "is_polar": false, "nearest_neighbours_Å": {"Ti–C": 2.1, "Ti–O": 2.2}, "neighbours": {"Ti1": "5 C (1 at 2.10 and 4 at 2.16 Å) and 1 O at 2.22 Å [TiC₅O octahedron]", "Ti2": "5 C at 2.11 to 2.17 Å and 1 O at 2.20 Å [TiC₅O octahedron]", "C1": "6 Ti (2 at 2.10 and 4 at 2.17 Å)", "C2": "6 Ti (2 at 2.11, 2 at 2.16 and 2 at 2.17 Å)", "C3": "6 Ti (2 at 2.14, 2 at 2.15 and 2 at 2.16 Å)", "O": "6 Ti (4 at 2.20 and 2 at 2.22 Å)"}, "shortest_distances_of_other_pairs_Å": {"Ti–Ti": 3.01}, "lowest_mixture_of_other_formulas": [{"formula": "Ti5C4O", "space_group": "C2/m", "share_of_atoms": 0.833, "formation_energy_eV_per_atom": -1.4, "structure_is_by_analogy": true}, {"formula": "TiC", "space_group": "Fm-3m", "share_of_atoms": 0.167, "formation_energy_eV_per_atom": -0.98, "structure_is_from": "the Materials Project"}], "energy_above_that_mixture_meV_per_atom": -13}, "notes_on_the_results": {"notes": ["Through its 5 C and 1 O, each Ti shares edges with 12 Ti, and corners with 6 Ti (Ti–C/O–Ti 178 to 180°).", "The relaxed crystal is itself among the listed phases, one built by analogy with a form of Ti₆C₂ON₃.", "No lower state came from starting with parallel spins."]}, "run_times": {"relaxation_and_ground_state": ["The learned potential PET-MAD, first guess at the structure, which DFT may not use (12 atoms): 12 s on 4 vCPUs (AMD EPYC).", "r²SCAN single point, 2 runs (12 atoms): 12 s (80 k-points, spin-polarised) and 15 s (288 k-points, light settings) on 4 vCPUs (AMD EPYC).", "r²SCAN single point, 3 runs (12 atoms): from 6 s (288 k-points, spin-polarised, light settings) to 10 s (768 k-points) on 16 vCPUs (AMD EPYC), summing to 23 s.", "r²SCAN relaxation (12 atoms, 288 k-points, 5 steps): 10 s on 16 vCPUs (AMD EPYC).", "r²SCAN single point with band energies (12 atoms, 448 k-points, bands at 498 k-points): 10 s on 16 vCPUs (AMD EPYC).", "Together these used 14 vCPU-minutes."]}}